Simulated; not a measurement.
{"formula": "TaV2B6", "space_group": "P6/mmm", "property": "electric field gradients and quadrupole couplings", "method": {"name": "r²SCAN", "program": "dft", "known_error": "In our tests on 74 crystals, 83 quadrupole couplings of various elements lay typically 10% from the measured ones, and within 25% four times in five, though small ones can be far off."}, "notes": ["The gradients are for atoms at rest. Vzz is the tensor's principal value of largest size. A coupling is the size of eQVzz/h, for the isotope's tabulated quadrupole moment Q (Stone, IAEA, INDC(NDS)-0833, 2021).", "Spin–orbit coupling is left out, which can move the gradients at and beside Ta. In our tests it moved some heavy elements' by next to nothing, and Bi's in Bi₂Se₃ by over half."], "caution": "Some of these results are doubtful; see the notes after them.", "structure": {"cell": {"a": 5.24, "c": 3.133}, "sites": [["Ta", "1a", 0, 0, 0], ["V", "2c", "1/3", "2/3", 0], ["B", "6k", 0.3375, 0, 0.5]], "relaxed_in": "r²SCAN", "starting_structure": "a calculated one from the Alexandria database"}, "values": {"sites": {"Ta": {"Vzz_1e21_V_per_m2": 6.87, "asymmetry": 0.0, "isotope": "181Ta", "quadrupole_coupling_size_MHz": 527, "highest_NQR_line_MHz": 113}, "V": {"Vzz_1e21_V_per_m2": 2.16, "asymmetry": 0.0, "isotope": "51V", "quadrupole_coupling_size_MHz": 2.71, "highest_NQR_line_MHz": 0.581}, "B": {"Vzz_1e21_V_per_m2": -0.31, "asymmetry": 0.38, "Vzz_axis": "at right angles to c (towards a neighbouring B)", "isotope": "11B", "quadrupole_coupling_size_MHz": 0.306, "highest_NQR_line_MHz": 0.157}}}, "ground_state": {"method": "r²SCAN", "program": "dft", "energy_above_hull_meV_per_atom": 37, "magnetic_order": "none"}, "notes_on_the_results": {"notes": ["By Löwdin's projections, B's p orbital along the axis of Vzz holds 0.89 electrons, and the two across it 0.89 each on average. These counts move charge from anions to cations, so they compare only between sites with like neighbours, and to about 0.03 electron. In our tests an imbalance of under 0.2 electron followed the gradient poorly.", "At Ta and V, a coarser mesh of k-points may change the gradient by up to a quarter, or by 0.04 × 10²¹ V/m² where it is small."]}, "run_times": {"this_property": ["r²SCAN single point with electric field gradients (9 atoms, 6,656 k-points): 8 s on 16 vCPUs (AMD EPYC).", "r²SCAN single point with electric field gradients (9 atoms, 2,880 k-points): 19 s on 4 vCPUs (Intel Xeon).", "r²SCAN single point (9 atoms, 1,600 k-points): 12 s on 4 vCPUs (AMD EPYC).", "Together these used 4.2 vCPU-minutes."]}}